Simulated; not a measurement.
{"formula": "Ba2CuTeO6", "space_group": "C2/m", "property": "relaxed structure and ground state", "method": {"name": "PBEsol", "program": "VASP 6.6.1", "in_general": "The crystal is relaxed with density functional theory in VASP, a plane-wave PAW code, using PBEsol, a GGA functional, with spin. DFT starts from a learned potential's guess (PET-MAD or PET-OMat) where that lies near the starting structure, and from the starting structure too where the guess goes far. A few collinear magnetic orders are tried wherever a moment survives, and the relaxation keeps the starting symmetry unless such an order lowers it. All this is at 0 K, for perfectly ordered crystals, without zero-point energy, spin–orbit coupling, a Hubbard U or long-range dispersion forces. VASP gives the energies, forces and stresses, and our own optimiser moves the atoms and the cell, with the stress corrected for the finite cutoff."}, "caution": "Some of these results are doubtful; see the notes after them.", "structure": {"cell": {"a": 10.258, "b": 5.677, "c": 10.153, "beta": 107.65}, "sites": [["Ba", "4i", 0.1297, 0, 0.3804], ["Ba", "4i", 0.2854, 0, 0.8543], ["Cu", "4i", 0.4048, 0, 0.2148], ["Te", "2a", 0, 0, 0], ["Te", "2d", 0, 0.5, 0.5], ["O", "4i", 0.1746, 0, 0.1412], ["O", "4i", 0.3596, 0, 0.5914], ["O", "8j", 0.0712, 0.2447, 0.9031], ["O", "8j", 0.1007, 0.2686, 0.6347]], "relaxed_in": "PBEsol", "starting_structure": "a calculated one from the Open Quantum Materials Database", "before_relaxation": {"space_group": "C2/m", "cell": {"a": 10.242, "b": 5.714, "c": 10.159, "beta": 108.12}, "sites": [["Ba", "4i", 0.1287, 0, 0.3735], ["Ba", "4i", 0.2848, 0, 0.8555], ["Cu", "4i", 0.4066, 0, 0.2169], ["Te", "2a", 0, 0, 0], ["Te", "2d", 0, 0.5, 0.5], ["O", "4i", 0.1859, 0, 0.1251], ["O", "4i", 0.3626, 0, 0.5949], ["O", "8j", 0.0502, 0.2431, 0.8876], ["O", "8j", 0.1046, 0.2678, 0.6326]]}}, "values": {"volume_Å3_per_atom": 14.09, "density_g_per_cm3": 6.62, "formation_energy_eV_per_atom": -1.867, "band_gap_eV": 0.6, "least_direct_gap_eV": 0.67, "magnetic_order": "antiferromagnetic", "net_spin_moment_μB_per_formula_unit": 0.0, "largest_atomic_spin_moment_μB": 0.52}, "notes_on_the_results": {"notes": ["Relaxed Ba₂CuTeO₆: space group C2/m, 20 atoms in the primitive cell, 14.09 Å³ per atom, 6.62 g/cm³", "Neighbours: Ba1 has 12 O at 2.61 to 3.30 Å [distorted BaO₁₂ anticuboctahedron]. Ba2 has 11 O at 2.77 to 3.17 Å [1 more O at 3.43 Å]. Cu has 6 O (5 at 1.94 to 2.25 and 1 at 2.61 Å) [CuO₆ octahedron, uneven bonds, angles 70 to 102°]. Te1 and Te2 have 6 O at 1.93 to 1.97 Å [TeO₆ octahedron, angles 85 to 95°]. O1 has 1 Te at 1.93 Å, 1 Cu at 2.25 Å (Te–O–Cu 153°) and 3 Ba (1 at 2.61 and 2 at 2.87 Å). O2 has 1 Te at 1.94 Å, 1 Cu at 2.61 Å and 4 Ba (1 at 2.66, 2 at 2.85 and 1 at 2.99 Å). O3 and O4 have 1 Cu at 1.94 to 2.03 Å, 1 Te at 1.95 to 1.97 Å (Cu–O–Te 88 to 166°) and 4 Ba at 2.77 to 3.30 Å. The shortest Cu–Te distance is 2.76 Å, Ba–Cu 3.39 Å, Ba–Te 3.50 Å and Ba–Ba 3.97 Å.", "DFT ends in this structure both from the starting structure and from a learned potential's guess.", "Formation energy: −1.867 eV per atom, from bcc Ba (space group Im-3m), fcc Cu (space group Fm-3m), trigonal Te (space group P3_121) and O₂ molecules.", "Magnetism: antiferromagnetic, with no net moment. Spins are opposed in all of the Cu–Cu pairs at 5.29 Å and in half at 5.36 Å. The spins form (110) layers 0.9 to 4.0 Å apart, two up and two down. The moments within atomic spheres, whose radii are about 0.4 of each atom's shortest bond and so grow with it, are Cu ±0.52, O3 ±0.03, O4 ±0.09 μB.", "This is the lowest state found from 13 collinear starts. On the structure relaxed from parallel spins, rougher runs with fewer k-points give the states these energies in meV per Cu, by the share of Cu–Cu pairs that are opposed: this order (2/3 at 5.33 Å and all at 5.48 Å), −21; 1/3 at 5.33 Å and all at 5.48 Å, −16.8; 2/3 at 5.33 Å and none at 5.48 Å, −12.1; none at 5.33 Å and all at 5.48 Å, −10.2; all at 5.33 Å and all at 5.48 Å, −9.4; parallel, 0. With each relaxed and with the full k-points, this state lies 33 meV per Cu below parallel spins. The list leaves out further states, from −7.0 up.", "This order shifts atoms by up to 0.01 Å, which is averaged out in the structure above.", "Band gap (PBEsol): 0.60 eV, indirect. The least direct gap is 0.67 eV. That is in the zone of the magnetic cell, which is twice as large as the crystal's primitive cell and folds its bands."]}, "run_times": {"this_calculation": ["VASP, PBEsol single point, 48 runs: from 27 s (20 atoms, 32 k-points, light settings) to 20 min (40 atoms, 50 k-points, spin-polarised) on 32 vCPUs, summing to 3.4 h.", "The learned potential PET-OMat, finite-difference Hessian to precondition DFT's relaxation, 5 runs: from 12 s to 15 s (both of those: 20 atoms) on 4 vCPUs, summing to 68 s.", "VASP, PBEsol relaxation, 5 runs (spin-polarised): from 2.7 min (20 atoms, 24 k-points, 3 steps) to 83 min (40 atoms, 16 k-points, 12 steps) on 32 vCPUs, summing to 2.2 h.", "VASP, PBEsol single point with band energies (40 atoms, 45 k-points, bands at 244 k-points, spin-polarised): 1.9 h on 32 vCPUs (AMD EPYC).", "Together these used 240 vCPU-hours."]}}